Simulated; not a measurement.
{"formula": "NbIrSe4", "space_group": "Cm", "property": "electric field gradients and quadrupole couplings", "method": {"name": "r²SCAN+rVV10", "program": "dft", "known_error": "These runs use's own PAW data, which differ from the ground state's."}, "notes": ["The gradients are for atoms at rest. Vzz is the tensor's principal value of largest size. A coupling is the size of eQVzz/h, for the isotope's tabulated quadrupole moment Q (Stone, IAEA, INDC(NDS)-0833, 2021). A site's number counts its element's sites in the structure's order.", "Spin–orbit coupling is left out, which can move the gradients at and beside Ir. In our tests it moved some heavy elements' by next to nothing, and Bi's in Bi₂Se₃ by over half."], "caution": "The crystal's structure or ground state is in some doubt; see the notes after the results.", "structure": {"cell": {"a": 13.208, "b": 3.598, "c": 5.873, "beta": 109.68}, "sites": [["Ir", "2a", 0, 0, 0], ["Nb", "2a", 0.49, 0, 0.5967], ["Se", "2a", 0.1034, 0, 0.4494], ["Se", "2a", 0.3927, 0, 0.1084], ["Se", "2a", 0.6344, 0, 0.9905], ["Se", "2a", 0.8526, 0, 0.5953]], "relaxed_in": "r²SCAN+rVV10", "starting_structure": "a calculated one from the Alexandria database"}, "values": {"sites": {"Ir": {"Vzz_1e21_V_per_m2": 11.4, "asymmetry": 0.44, "Vzz_axis": "at 73° to its shortest bond (to Se)", "isotope": "191Ir", "quadrupole_coupling_size_MHz": 224, "highest_NQR_line_MHz": 116}, "Nb": {"Vzz_1e21_V_per_m2": -8.52, "asymmetry": 0.28, "isotope": "93Nb", "quadrupole_coupling_size_MHz": 65.9, "highest_NQR_line_MHz": 10.9}, "Se1": {"Vzz_1e21_V_per_m2": 18.0, "asymmetry": 0.5}, "Se2": {"Vzz_1e21_V_per_m2": -22.2, "asymmetry": 0.4}, "Se3": {"Vzz_1e21_V_per_m2": -22.3, "asymmetry": 0.3}, "Se4": {"Vzz_1e21_V_per_m2": 21.5, "asymmetry": 0.02}}}, "ground_state": {"method": "r²SCAN+rVV10", "program": "dft", "energy_above_hull_meV_per_atom": 10, "magnetic_order": "none"}, "notes_on_the_results": {"notes": ["By Löwdin's projections in the DFT code, Ir's d orbitals hold 7.83 electrons, and dxy + dx²−y² − (dxz + dyz)/2 − dz² is +0.13, with z along the axis of Vzz. These counts move charge from anions to cations, so they compare only between sites with like neighbours, and to about 0.03 electron. A positive imbalance makes Vzz more positive, but uneven p orbitals, which aren't counted, often outweigh it.", "The gradient at Ir is less sure than the known error says.", "The remaining notes are on the crystal's structure and ground state.", "The crystal lies 10 meV per atom above another structure of this formula, one built by analogy with a form of NbIrTe₄, in space group Pmn2_1.", "In r²SCAN+rVV10, a gap as narrow as this crystal's is often half the real one, or less."]}, "run_times": {"this_property": ["r²SCAN+rVV10 single point with electric field gradients (6 atoms, 336 k-points): 50 s on 4 vCPUs (Intel Xeon).", "r²SCAN+rVV10 single point (6 atoms, 336 k-points): 38 s on 4 vCPUs (AMD EPYC).", "Together these used 5.9 vCPU-minutes."]}}